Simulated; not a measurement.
{"formula": "AgCd2TeO6", "space_group": "P1", "property": "orbital make-up of the electronic states", "method": {"name": "r²SCAN, with Löwdin's projections of the states", "program": "our DFT code", "known_error": "In our tests on 61 crystals, our DFT code and VASP agreed within 0.05 eV on a centre and 1 point on a share nine times in ten, but another choice of orbitals often changes a share by 10 to 60% of itself, and typically moves a centre by 0.1 eV, or by 0.3 for an early metal's d and 0.7 for a metal's p."}, "notes": ["Our DFT code projects the states on free atoms' orbitals, made orthogonal by Löwdin's method, and our own script averages over energy, so counts and shares are approximate.", "A shell's centre is the mean energy of the middle 80% of its filled states, over all its element's atoms, and its marks are the means around their 10% and 90% points. Its count includes its share of the bonds, so a formally empty shell has one too.", "What a shell has below the lowest energy that is counted, as in the 2s bands of N, O and F, is left out, so its count can be short.", "In our tests against measurement (in arXiv:1505.05245 and arXiv:2007.11150), r²SCAN put the d states of Zn and Cd 1.6 to 3.2 eV too high.", "Energies are from the valence-band top, and states are counted down to −12 eV, or −17 for Cd 4d and Te 5s. A shell may have gaps between its marks, so its centre is a mean and needn't be a level. Weight in a distant band can pull a mark far out, and the centre too.", "The shares of the highest filled and the lowest empty state are means over any states that are degenerate with them. Those within 0.3 eV can differ, since a flatter band nearby can outweigh that state.", "The rest of the states lies in shells that aren't named, such as most elements' outer s, or in no orbital, as between the atoms. Most metals' empty p shells aren't projected on, so their neighbours' counts and shares take in part of that weight.", "These states are calculated without spin–orbit coupling, which would split Te 5p.", "The remaining notes are on the crystal's structure and ground state.", "r²SCAN can choose the wrong magnetic order, or give one to a crystal that really has none."], "caution": "The crystal's structure or ground state is in some doubt; see the notes after the results.", "structure": {"cell": {"a": 5.366, "b": 5.542, "c": 5.72, "alpha": 116.54, "beta": 117.32, "gamma": 90.05}, "sites": [["Ag", "1a", 0, 0, 0], ["Cd", "1a", 0.2731, 0.8158, 0.5265], ["Cd", "1a", 0.7669, 0.3439, 0.543], ["Te", "1a", 0.4911, 0.4769, 0.9799], ["O", "1a", 0.1671, 0.2451, 0.5713], ["O", "1a", 0.248, 0.7046, 0.0883], ["O", "1a", 0.3863, 0.2288, 0.0961], ["O", "1a", 0.6066, 0.6946, 0.8382], ["O", "1a", 0.6936, 0.2069, 0.8232], ["O", "1a", 0.8189, 0.6689, 0.3835]], "relaxed_in": "r²SCAN", "starting_structure": "a calculated one from the Alexandria database"}, "values": {"filled_shells": {"Ag 4d": {"electrons_per_atom": 9.4, "centre_eV": -2.99, "lower_mark_eV": -5.0, "upper_mark_eV": -1.0}, "Cd 4d": {"electrons_per_atom": 9.9, "centre_eV": -6.8, "lower_mark_eV": -7.4, "upper_mark_eV": -5.0}, "Te 5s": {"electrons_per_atom": 0.7, "centre_eV": -9.96, "lower_mark_eV": -10.2, "upper_mark_eV": -7.2}, "Te 5p": {"electrons_per_atom": 1.2, "centre_eV": -5.66, "lower_mark_eV": -7.4, "upper_mark_eV": -2.9}, "O 2p": {"electrons_per_atom": 5.1, "centre_eV": -2.88, "lower_mark_eV": -6.5, "upper_mark_eV": -0.8}}, "shares_within_0.3_eV_of_the_valence_band_top_percent": {"O 2p": 65, "Ag 4d": 29, "Cd 4d": 2, "Te 5p": 1, "the rest": 4}, "shares_within_0.3_eV_of_the_conduction_band_bottom_percent": {"O 2p": 50, "Ag 4d": 42, "Te 5p": 1, "Te 5s": 1, "Cd 4d": 1, "the rest": 5}, "shares_of_the_highest_filled_state_percent": {"O 2p": 65, "Ag 4d": 29, "Cd 4d": 2, "Te 5p": 1, "the rest": 3}, "shares_of_the_lowest_empty_state_percent": {"O 2p": 48, "Ag 4d": 42, "Te 5s": 1, "Te 5p": 1, "Cd 4d": 1, "the rest": 7}}, "ground_state": {"method": "r²SCAN", "program": "our DFT code", "energy_above_hull_meV_per_atom": 49, "magnetic_order": "antiferromagnetic"}, "notes_on_the_results": {"notes": ["The remaining notes are on the crystal's structure and ground state.", "Without a U, the gap in r²SCAN of a compound with moments on an open d shell can be several times too narrow."]}, "run_times": {"this_property": ["Our DFT code, r²SCAN single point with density of states (20 atoms, 168 k-points, 792-point k-mesh for the density of states, spin-polarised): 12 min on 16 vCPUs (Intel Xeon)."]}}